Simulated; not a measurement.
{"formula": "BaAg2SiSe2S2", "space_group": "C2", "property": "orbital make-up of the electronic states", "method": {"name": "r²SCAN+rVV10, with Löwdin's projections of the states", "program": "our DFT code", "known_error": "In our tests on 61 crystals, our DFT code and VASP agreed within 0.05 eV on a centre and 1 point on a share nine times in ten, but another choice of orbitals often changes a share by 10 to 60% of itself, and typically moves a centre by 0.1 eV, or by 0.3 for an early metal's d and 0.7 for a metal's p."}, "notes": ["Our DFT code projects the states on free atoms' orbitals, made orthogonal by Löwdin's method, and our own script averages over energy, so counts and shares are approximate.", "A shell's centre is the mean energy of the middle 80% of its filled states, over all its element's atoms, and its marks are the means around their 10% and 90% points. Its count includes its share of the bonds, so a formally empty shell has one too.", "Energies are from the valence-band top, and states are counted down to −12 eV, or −17 for Ba 5p, Si 3p, Se 4p and S 3p. A shell may have gaps between its marks, so its centre is a mean and needn't be a level. Weight in a distant band can pull a mark far out, and the centre too.", "The shares of the highest filled and the lowest empty state are means over any states that are degenerate with them. Those within 0.3 eV can differ, since a flatter band nearby can outweigh that state.", "The empty d shell of Ba is projected on for the shares, and not for the counts.", "The d shell of Ba is wide enough to take in part of the neighbours' states, so its weight in the filled states can be too high.", "These states are calculated without spin–orbit coupling, which would split Ba 5p and Se 4p.", "The remaining notes are on the crystal's structure and ground state.", "r²SCAN+rVV10 puts Cu's and Ag's filled d levels too high, so such a compound's gap is typically 0.6 to 1.1 eV too narrow, and can close."], "caution": "Some of these results are doubtful; see the notes after them.", "values": {"filled_shells": {"Ag 4d": {"electrons_per_atom": 9.8, "centre_eV": -4.28, "lower_mark_eV": -5.4, "upper_mark_eV": -2.7}, "Ba 5p": {"electrons_per_atom": 6.0, "centre_eV": -13.61, "lower_mark_eV": -14.3, "upper_mark_eV": -13.1}, "Si 3p": {"electrons_per_atom": 2.2, "centre_eV": null, "lower_mark_eV": null, "upper_mark_eV": -3.5}, "Se 4p": {"electrons_per_atom": 4.9, "centre_eV": -3.5, "lower_mark_eV": -6.3, "upper_mark_eV": -1.6}, "S 3p": {"electrons_per_atom": 4.9, "centre_eV": -3.95, "lower_mark_eV": -6.6, "upper_mark_eV": -1.8}}, "shares_within_0.3_eV_of_the_valence_band_top_percent": {"Se 4p": 42, "S 3p": 28, "Ag 4d": 25, "Si 3p": 1, "the rest": 4}, "shares_within_0.3_eV_of_the_conduction_band_bottom_percent": {"Se 4p": 7, "S 3p": 5, "Ag 4d": 4, "Ba 5d": 3, "the rest": 80}, "shares_of_the_highest_filled_state_percent": {"Se 4p": 43, "S 3p": 29, "Ag 4d": 25, "the rest": 3}, "shares_of_the_lowest_empty_state_percent": {"Se 4p": 4, "Ag 4d": 4, "S 3p": 3, "Ba 5d": 3, "the rest": 86}}, "structure": {"cell": {"a": 10.512, "b": 7.022, "c": 6.848, "beta": 129.98}, "sites": [["Ag", "4c", 0.1968, 0, 0.2116], ["Ba", "2a", 0, 0.4939, 0], ["Si", "2b", 0, 0.017, 0.5], ["Se", "4c", 0.1518, 0.817, 0.8416], ["S", "4c", 0.1547, 0.1906, 0.4742]], "relaxed_in": "r²SCAN+rVV10", "starting_structure": "a calculated one from the Open Quantum Materials Database"}, "ground_state": {"method": "r²SCAN+rVV10", "program": "our DFT code", "energy_above_hull_meV_per_atom": 12, "magnetic_order": "none"}, "notes_on_the_results": {"notes": ["Part of Si 3p lies far down, among the s bands, which pull its lower mark down to −14.2 eV, and can pull its centre too, which comes out at −7.76 eV, so neither is given as a value.", "The highest energy at which Ba 5p holds most of the states is −12.88 eV, and the next band begins 4.45 eV above that.", "The rest of the states lies in shells that aren't named, such as most elements' outer s, or in no orbital, as between the atoms. At the conduction-band bottom it is so large that the named shells are a poor description. Most metals' empty p shells aren't projected on, so their neighbours' counts and shares take in part of that weight."]}, "run_times": {"this_property": ["Our DFT code, r²SCAN+rVV10 single point with density of states, 2 runs (8 atoms, 6×6×6 k-mesh, 12×12×12 k-mesh for the density of states): 58 to 64 s each on 16 vCPUs (AMD EPYC).", "Of these, the runs added for the analysis of the shells (methods run: r²SCAN+rVV10) used 15 vCPU-minutes.", "Of these, the runs added for the analysis of the band edges (methods run: r²SCAN+rVV10) used 17 vCPU-minutes.", "A calculation may also rest on runs that weren't added for it."]}}